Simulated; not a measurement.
{"material": "amorphous Si₀.₈Sr₀.₂O₁.₈ on GaN", "family": "amorphous insulators on GaN and silicon carbide", "design": {"channel": "GaN", "host": "Si", "guest": "Sr", "share": 0.2, "nitrogen": 0}, "what": "one periodic stack of amorphous Si₀.₈Sr₀.₂O₁.₈ and GaN(0001), with two interfaces", "formula": "Ga120Sr8H18N120O81Si32", "method": "Quenched from the melt with the learned potential PET-MAD, and partly relaxed in r²SCAN with the channel's inner planes held. The barriers use this stack's line-up, HSE06 edges for the channel, and dielectric-dependent PBE0 edges for the vibrating glass. The channel is two mirrored halves, whose backs are capped with hydrogen and face each other across a gap.", "check_against_measurements": {"summary": "Barriers for holes were compared with 18 photoemission values from three groups, mostly of simple oxides on GaN. A change of insulator within one group's values was 0.63 eV off, against 1.03 eV for predicting no change, but among the metal oxides alone it was hardly better than predicting no change. Barriers for electrons failed the same check (1.6 eV off, no better than no change), and oxynitrides, the interface's own dipole and the other properties are unchecked.", "properties": {"barrier for holes": {"bar": "missed, with an error in a change of 0.63 eV, where 0.5 was allowed and predicting no change gives 1.03", "least_change_taken_as_resolved": "0.65 eV"}}, "failed": {"barrier for electrons": "an error in a change of 1.63 eV, against a bar of 0.50 and 1.60 for predicting no change"}}, "known_limit": "Against 12 measured cases on GaN and SiC, ten of this method's conduction edges were within about 0.8 eV, as often high as low. MgO's was about 3 eV too low, and that of an oxide of Al and Ti 1.5 eV too high. So a change in the barrier for electrons between insulators was no better than predicting none.", "caveats": ["By our own rule, a cell is partly crystallised if its cations' strongest Bragg peak is over half a perfect crystal's. Glassy ones have 0.15 to 0.4 of it, and some lie between.", "The hybrid's gaps of these glasses can miss those of real films by about 2 eV either way. Silica's is 9.9 eV against a measured 8.9 (Afanas'ev and Stesmans, 2000), and MgO's barriers on GaN are 2.3 eV for holes and 0.1 for electrons, against a measured 1.2 and 2.8 (Supardan and colleagues, 2019)."], "against_photoemission": "This very pair wasn't compared. In the check's SiO₂ on GaN, the barrier for holes is within 0.1 eV of the median of 2 series of measurements (whose values span 1.2 eV). This design may miss by another amount.", "quench_ps": 13.8, "partly_crystallised": false, "strongest_bragg_peak_of_the_cations": 0.213, "barriers_ev": {"electrons": 4.337, "holes": 0.703}, "r2scan_gap_at_one_k_point_ev": 1.12, "largest_force_left_ev_angstrom": 0.035, "structure_from_learned_potential": {"lattice_angstrom": [[9.567, 5.524, 0.0], [-9.567, 5.524, 0.0], [0.0, 0.0, 47.662]], "sites_fractional": [["Ga", 0.0024, 0.5064, 0.5902], ["Ga", 0.1694, 0.8332, 0.5903], ["Ga", 0.0044, 0.0035, 0.5861], ["Ga", 0.1699, 0.3333, 0.5834], ["Ga", 0.3362, 0.6623, 0.5883], ["Ga", 0.3365, 0.1669, 0.5886], ["Ga", 0.5011, 0.4962, 0.5853], ["Ga", 0.6751, 0.8361, 0.5888], ["Ga", 0.5062, 0.9988, 0.5907], ["Ga", 0.6693, 0.3376, 0.5857], ["Ga", 0.8375, 0.6704, 0.5887], ["Ga", 0.8438, 0.1701, 0.5897], ["N", 0.1714, 0.6678, 0.576], ["N", 0.3378, 0.9981, 0.577], ["N", 0.1736, 0.1681, 0.573], ["N", 0.3375, 0.4995, 0.573], ["N", 0.5043, 0.8312, 0.5764], ["N", 0.5005, 0.3314, 0.5729], ["N", 0.6692, 0.665, 0.5756], ["N", 0.8366, 0.0041, 0.5742], ["N", 0.6732, 0.1682, 0.5769], ["N", 0.8382, 0.5057, 0.5747], ["N", 0.0035, 0.8347, 0.5753], ["N", 0.0035, 0.3408, 0.5752], ["Ga", 0.1669, 0.6666, 0.5348], ["Ga", 0.3339, 0.9993, 0.5351], ["Ga", 0.1681, 0.1664, 0.5329], ["Ga", 0.3341, 0.5006, 0.5327], ["Ga", 0.5006, 0.8332, 0.5348], ["Ga", 0.4993, 0.3325, 0.5329], ["Ga", 0.6676, 0.6669, 0.534], ["Ga", 0.8336, 0.001, 0.5338], ["Ga", 0.6675, 0.166, 0.5348], ["Ga", 0.8346, 0.5014, 0.5339], ["Ga", 0.0008, 0.8332, 0.5342], ["Ga", 0.9991, 0.3346, 0.534], ["N", 0.0, 0.5, 0.5208], ["N", 0.1667, 0.8333, 0.5208], ["N", 0.0, 0.0, 0.5208], ["N", 0.1667, 0.3333, 0.5208], ["N", 0.3333, 0.6667, 0.5208], ["N", 0.3333, 0.1667, 0.5208], ["N", 0.5, 0.5, 0.5208], ["N", 0.6667, 0.8333, 0.5208], ["N", 0.5, 0.0, 0.5208], ["N", 0.6667, 0.3333, 0.5208], ["N", 0.8333, 0.6667, 0.5208], ["N", 0.8333, 0.1667, 0.5208], ["Ga", 0.0, 0.5, 0.4797], ["Ga", 0.1667, 0.8333, 0.4797], ["Ga", 0.0, 0.0, 0.4797], ["Ga", 0.1667, 0.3333, 0.4797], ["Ga", 0.3333, 0.6667, 0.4797], ["Ga", 0.3333, 0.1667, 0.4797], ["Ga", 0.5, 0.5, 0.4797], ["Ga", 0.6667, 0.8333, 0.4797], ["Ga", 0.5, 0.0, 0.4797], ["Ga", 0.6667, 0.3333, 0.4797], ["Ga", 0.8333, 0.6667, 0.4797], ["Ga", 0.8333, 0.1667, 0.4797], ["N", 0.1667, 0.6667, 0.4663], ["N", 0.3333, 1.0, 0.4663], ["N", 0.1667, 0.1667, 0.4663], ["N", 0.3333, 0.5, 0.4663], ["N", 0.5, 0.8333, 0.4663], ["N", 0.5, 0.3333, 0.4663], ["N", 0.6667, 0.6667, 0.4663], ["N", 0.8333, 1.0, 0.4663], ["N", 0.6667, 0.1667, 0.4663], ["N", 0.8333, 0.5, 0.4663], ["N", 0.0, 0.8333, 0.4663], ["N", 1.0, 0.3333, 0.4663], ["Ga", 0.1667, 0.6667, 0.4252], ["Ga", 0.3333, 1.0, 0.4252], ["Ga", 0.1667, 0.1667, 0.4252], ["Ga", 0.3333, 0.5, 0.4252], ["Ga", 0.5, 0.8333, 0.4252], ["Ga", 0.5, 0.3333, 0.4252], ["Ga", 0.6667, 0.6667, 0.4252], ["Ga", 0.8333, 1.0, 0.4252], ["Ga", 0.6667, 0.1667, 0.4252], ["Ga", 0.8333, 0.5, 0.4252], ["Ga", 0.0, 0.8333, 0.4252], ["Ga", 1.0, 0.3333, 0.4252], ["N", 0.0, 0.5, 0.4118], ["N", 0.1667, 0.8333, 0.4118], ["N", 0.0, 0.0, 0.4118], ["N", 0.1667, 0.3333, 0.4118], ["N", 0.3333, 0.6667, 0.4118], ["N", 0.3333, 0.1667, 0.4118], ["N", 0.5, 0.5, 0.4118], ["N", 0.6667, 0.8333, 0.4118], ["N", 0.5, 0.0, 0.4118], ["N", 0.6667, 0.3333, 0.4118], ["N", 0.8333, 0.6667, 0.4118], ["N", 0.8333, 0.1667, 0.4118], ["Ga", 0.0, 0.5, 0.3707], ["Ga", 0.1667, 0.8333, 0.3707], ["Ga", 0.0, 0.0, 0.3707], ["Ga", 0.1667, 0.3333, 0.3707], ["Ga", 0.3333, 0.6667, 0.3707], ["Ga", 0.3333, 0.1667, 0.3707], ["Ga", 0.5, 0.5, 0.3707], ["Ga", 0.6667, 0.8333, 0.3707], ["Ga", 0.5, 0.0, 0.3707], ["Ga", 0.6667, 0.3333, 0.3707], ["Ga", 0.8333, 0.6667, 0.3707], ["Ga", 0.8333, 0.1667, 0.3707], ["N", 0.1667, 0.6667, 0.3573], ["N", 0.3333, 1.0, 0.3573], ["N", 0.1667, 0.1667, 0.3573], ["N", 0.3333, 0.5, 0.3573], ["N", 0.5, 0.8333, 0.3573], ["N", 0.5, 0.3333, 0.3573], ["N", 0.6667, 0.6667, 0.3573], ["N", 0.8333, 1.0, 0.3573], ["N", 0.6667, 0.1667, 0.3573], ["N", 0.8333, 0.5, 0.3573], ["N", 0.0, 0.8333, 0.3573], ["N", 1.0, 0.3333, 0.3573], ["H", 0.3333, 1.0, 0.3359], ["H", 0.1667, 0.1667, 0.3359], ["H", 0.3333, 0.5, 0.3359], ["H", 0.5, 0.8333, 0.3359], ["H", 0.6667, 0.6667, 0.3359], ["H", 0.6667, 0.1667, 0.3359], ["H", 0.8333, 0.5, 0.3359], ["H", 0.0, 0.8333, 0.3359], ["H", 1.0, 0.3333, 0.3359], ["Ga", 0.0019, 0.5061, 0.998], ["Ga", 0.1702, 0.835, 0.0005], ["Ga", 0.0049, 0.0014, 0.0057], ["Ga", 0.1736, 0.3372, 0.992], ["Ga", 0.3339, 0.668, 0.0003], ["Ga", 0.3476, 0.1695, 0.9966], ["Ga", 0.4886, 0.4929, 0.0018], ["Ga", 0.6624, 0.8248, 0.002], ["Ga", 0.5105, 0.0006, 0.0003], ["Ga", 0.672, 0.3373, 0.0004], ["Ga", 0.8313, 0.6645, 0.0006], ["Ga", 0.8361, 0.1712, 0.0051], ["N", 0.1681, 0.6686, 0.0138], ["N", 0.3403, 0.0009, 0.0122], ["N", 0.1749, 0.1705, 0.0096], ["N", 0.3242, 0.4986, 0.0141], ["N", 0.5004, 0.8319, 0.0149], ["N", 0.5029, 0.3332, 0.0139], ["N", 0.6622, 0.6586, 0.0137], ["N", 0.835, 0.0005, 0.0127], ["N", 0.6705, 0.1697, 0.0149], ["N", 0.8361, 0.5014, 0.0141], ["N", 0.0009, 0.8343, 0.0146], ["N", 0.0056, 0.3377, 0.011], ["Ga", 0.167, 0.6666, 0.0542], ["Ga", 0.3343, 0.0004, 0.0537], ["Ga", 0.171, 0.1708, 0.0534], ["Ga", 0.3314, 0.5, 0.0543], ["Ga", 0.4986, 0.8327, 0.055], ["Ga", 0.5006, 0.333, 0.0544], ["Ga", 0.6659, 0.6644, 0.0547], ["Ga", 0.8325, 0.9994, 0.0556], ["Ga", 0.6659, 0.1672, 0.0555], ["Ga", 0.8341, 0.4997, 0.0544], ["Ga", 0.0003, 0.8319, 0.0554], ["Ga", 0.0038, 0.3369, 0.0535], ["N", 0.0, 0.5, 0.0679], ["N", 0.1667, 0.8333, 0.0679], ["N", 0.0, 0.0, 0.0679], ["N", 0.1667, 0.3333, 0.0679], ["N", 0.3333, 0.6667, 0.0679], ["N", 0.3333, 0.1667, 0.0679], ["N", 0.5, 0.5, 0.0679], ["N", 0.6667, 0.8333, 0.0679], ["N", 0.5, 0.0, 0.0679], ["N", 0.6667, 0.3333, 0.0679], ["N", 0.8333, 0.6667, 0.0679], ["N", 0.8333, 0.1667, 0.0679], ["Ga", 0.0, 0.5, 0.109], ["Ga", 0.1667, 0.8333, 0.109], ["Ga", 0.0, 0.0, 0.109], ["Ga", 0.1667, 0.3333, 0.109], ["Ga", 0.3333, 0.6667, 0.109], ["Ga", 0.3333, 0.1667, 0.109], ["Ga", 0.5, 0.5, 0.109], ["Ga", 0.6667, 0.8333, 0.109], ["Ga", 0.5, 0.0, 0.109], ["Ga", 0.6667, 0.3333, 0.109], ["Ga", 0.8333, 0.6667, 0.109], ["Ga", 0.8333, 0.1667, 0.109], ["N", 0.1667, 0.6667, 0.1224], ["N", 0.3333, 1.0, 0.1224], ["N", 0.1667, 0.1667, 0.1224], ["N", 0.3333, 0.5, 0.1224], ["N", 0.5, 0.8333, 0.1224], ["N", 0.5, 0.3333, 0.1224], ["N", 0.6667, 0.6667, 0.1224], ["N", 0.8333, 1.0, 0.1224], ["N", 0.6667, 0.1667, 0.1224], ["N", 0.8333, 0.5, 0.1224], ["N", 0.0, 0.8333, 0.1224], ["N", 1.0, 0.3333, 0.1224], ["Ga", 0.1667, 0.6667, 0.1635], ["Ga", 0.3333, 1.0, 0.1635], ["Ga", 0.1667, 0.1667, 0.1635], ["Ga", 0.3333, 0.5, 0.1635], ["Ga", 0.5, 0.8333, 0.1635], ["Ga", 0.5, 0.3333, 0.1635], ["Ga", 0.6667, 0.6667, 0.1635], ["Ga", 0.8333, 1.0, 0.1635], ["Ga", 0.6667, 0.1667, 0.1635], ["Ga", 0.8333, 0.5, 0.1635], ["Ga", 0.0, 0.8333, 0.1635], ["Ga", 1.0, 0.3333, 0.1635], ["N", 0.0, 0.5, 0.1769], ["N", 0.1667, 0.8333, 0.1769], ["N", 0.0, 0.0, 0.1769], ["N", 0.1667, 0.3333, 0.1769], ["N", 0.3333, 0.6667, 0.1769], ["N", 0.3333, 0.1667, 0.1769], ["N", 0.5, 0.5, 0.1769], ["N", 0.6667, 0.8333, 0.1769], ["N", 0.5, 0.0, 0.1769], ["N", 0.6667, 0.3333, 0.1769], ["N", 0.8333, 0.6667, 0.1769], ["N", 0.8333, 0.1667, 0.1769], ["Ga", 0.0, 0.5, 0.218], ["Ga", 0.1667, 0.8333, 0.218], ["Ga", 0.0, 0.0, 0.218], ["Ga", 0.1667, 0.3333, 0.218], ["Ga", 0.3333, 0.6667, 0.218], ["Ga", 0.3333, 0.1667, 0.218], ["Ga", 0.5, 0.5, 0.218], ["Ga", 0.6667, 0.8333, 0.218], ["Ga", 0.5, 0.0, 0.218], ["Ga", 0.6667, 0.3333, 0.218], ["Ga", 0.8333, 0.6667, 0.218], ["Ga", 0.8333, 0.1667, 0.218], ["N", 0.1667, 0.6667, 0.2314], ["N", 0.3333, 1.0, 0.2314], ["N", 0.1667, 0.1667, 0.2314], ["N", 0.3333, 0.5, 0.2314], ["N", 0.5, 0.8333, 0.2314], ["N", 0.5, 0.3333, 0.2314], ["N", 0.6667, 0.6667, 0.2314], ["N", 0.8333, 1.0, 0.2314], ["N", 0.6667, 0.1667, 0.2314], ["N", 0.8333, 0.5, 0.2314], ["N", 0.0, 0.8333, 0.2314], ["N", 1.0, 0.3333, 0.2314], ["H", 0.3333, 1.0, 0.2528], ["H", 0.1667, 0.1667, 0.2528], ["H", 0.3333, 0.5, 0.2528], ["H", 0.5, 0.8333, 0.2528], ["H", 0.6667, 0.6667, 0.2528], ["H", 0.6667, 0.1667, 0.2528], ["H", 0.8333, 0.5, 0.2528], ["H", 0.0, 0.8333, 0.2528], ["H", 1.0, 0.3333, 0.2528], ["O", 0.1034, 0.6813, 0.7901], ["O", 0.4502, 0.9883, 0.6797], ["Si", 0.9287, 0.5784, 0.8621], ["O", 0.6201, 0.0422, 0.7227], ["O", 0.5104, 0.3502, 0.8099], ["Sr", 0.5855, 0.2514, 0.8668], ["Si", 0.244, 0.6603, 0.7301], ["O", 0.9966, 0.7073, 0.9179], ["O", 0.3342, 0.9063, 0.7813], ["O", 0.2192, 0.5251, 0.7128], ["Si", 0.1172, 0.2888, 0.9228], ["O", 0.9002, 0.9089, 0.67], ["O", 0.0117, 0.1482, 0.906], ["O", 0.0724, 0.5813, 0.8708], ["Si", 0.0367, 0.1781, 0.6374], ["Sr", 0.3368, 0.9489, 0.924], ["Si", 0.8659, 0.0041, 0.9057], ["Si", 0.4521, 0.9657, 0.7144], ["O", 0.1176, 0.4125, 0.9043], ["O", 0.4626, 0.4583, 0.626], ["O", 0.9062, 0.1984, 0.6275], ["O", 0.4469, 0.5762, 0.9231], ["O", 0.9159, 0.7494, 0.7905], ["O", 0.5403, 0.1747, 0.9152], ["O", 0.4805, 0.5947, 0.7074], ["O", 0.1796, 0.3276, 0.6242], ["Si", 0.7281, 0.0096, 0.7059], ["O", 0.0947, 0.0126, 0.7097], ["Sr", 0.694, 0.6102, 0.8954], ["O", 0.3275, 0.6044, 0.6249], ["O", 0.8389, 0.495, 0.775], ["O", 0.6904, 0.6247, 0.8194], ["Sr", 0.7763, 0.3043, 0.661], ["O", 0.3017, 0.3381, 0.7212], ["Si", 0.2728, 0.7466, 0.7888], ["O", 0.0672, 0.1761, 0.6702], ["O", 0.9471, 0.7353, 0.8679], ["O", 0.7039, 0.0438, 0.6727], ["O", 0.8683, 0.7046, 0.6309], ["O", 0.599, 0.3528, 0.7454], ["O", 0.3077, 0.4408, 0.6699], ["Si", 0.0037, 0.6773, 0.6424], ["O", 0.9116, 0.5538, 0.8283], ["Sr", 0.4062, 0.4116, 0.7689], ["Si", 0.636, 0.9244, 0.9471], ["Si", 0.546, 0.2623, 0.9419], ["O", 0.6783, 0.846, 0.7089], ["O", 0.759, 0.9687, 0.8805], ["O", 0.3822, 0.4148, 0.969], ["O", 0.7255, 0.8377, 0.7846], ["Si", 0.4049, 0.6528, 0.8376], ["O", 0.2719, 0.3047, 0.9197], ["O", 0.7937, 0.4661, 0.8781], ["Sr", 0.5369, 0.1468, 0.7773], ["Si", 0.734, 0.4995, 0.7505], ["O", 0.6785, 0.6037, 0.7636], ["O", 0.9905, 0.6749, 0.6759], ["O", 0.8375, 0.5875, 0.724], ["Si", 0.9592, 0.5806, 0.7056], ["O", 0.8999, 0.875, 0.9061], ["O", 0.298, 0.5664, 0.8631], ["O", 0.0373, 0.049, 0.6227], ["O", 0.7773, 0.9958, 0.8282], ["Si", 0.5418, 0.4826, 0.8291], ["Sr", 0.137, 0.91, 0.7544], ["Si", 0.9416, 0.615, 0.7971], ["Si", 0.3221, 0.469, 0.6375], ["O", 0.7891, 0.0195, 0.9338], ["O", 0.3778, 0.7986, 0.7175], ["O", 0.6785, 0.3259, 0.9627], ["O", 0.3788, 0.0372, 0.73], ["O", 0.507, 0.785, 0.6665], ["O", 0.1039, 0.6729, 0.7248], ["O", 0.2725, 0.6782, 0.9094], ["Si", 0.1039, 0.1914, 0.7804], ["O", 0.7341, 0.8431, 0.6246], ["O", 0.6967, 0.0674, 0.7809], ["O", 0.2063, 0.1348, 0.7736], ["O", 0.3992, 0.1631, 0.9599], ["O", 0.5427, 0.405, 0.9294], ["O", 0.3735, 0.1927, 0.6262], ["Si", 0.5807, 0.7226, 0.6878], ["O", 0.332, 0.7117, 0.8165], ["O", 0.6463, 0.805, 0.9646], ["O", 0.2833, 0.6543, 0.7624], ["O", 0.1445, 0.8288, 0.9623], ["Si", 0.321, 0.4665, 0.704], ["O", 0.6548, 0.3726, 0.6226], ["Si", 0.6616, 0.9536, 0.853], ["O", 0.5404, 0.9897, 0.6281], ["Si", 0.5081, 0.3329, 0.6383], ["O", 0.1409, 0.8035, 0.6283], ["O", 0.8935, 0.0852, 0.7106], ["O", 0.0052, 0.5503, 0.9611], ["Si", 0.3909, 0.6846, 0.9307], ["O", 0.9453, 0.0762, 0.7847], ["Si", 0.1852, 0.5548, 0.8861], ["Si", 0.7967, 0.7899, 0.6487], ["O", 0.1657, 0.3506, 0.7821], ["O", 0.5483, 0.7816, 0.8504], ["O", 0.59, 0.0459, 0.8545], ["Si", 0.0198, 0.8331, 0.8959], ["O", 0.5409, 0.4576, 0.8619], ["O", 0.4327, 0.5413, 0.8203], ["O", 0.5806, 0.0121, 0.9647], ["O", 0.5392, 0.3316, 0.6701], ["Si", 0.5431, 0.9444, 0.6597], ["Si", 0.9997, 0.6875, 0.9514], ["Si", 0.991, 0.0393, 0.692], ["O", 0.0894, 0.2918, 0.9564], ["Si", 0.4078, 0.4221, 0.9355], ["O", 0.1741, 0.9541, 0.8939], ["Si", 0.7499, 0.7096, 0.7904], ["Si", 0.7785, 0.0009, 0.7942], ["O", 0.6694, 0.6754, 0.6678], ["Sr", 0.3408, 0.1754, 0.6974], ["O", 0.8606, 0.686, 0.9632], ["O", 0.9704, 0.5283, 0.6283], ["O", 0.3356, 0.6718, 0.9621], ["O", 0.5172, 0.8419, 0.923], ["O", 0.918, 0.4282, 0.6967]]}, "structure_after_r2scan": {"lattice_angstrom": [[9.567, 5.524, 0.0], [-9.567, 5.524, 0.0], [0.0, 0.0, 47.662]], "sites_fractional": [["Ga", 0.9984, 0.5047, 0.5909], ["Ga", 0.1652, 0.8312, 0.5912], ["Ga", 0.001, 0.0023, 0.5867], ["Ga", 0.166, 0.3316, 0.5839], ["Ga", 0.3328, 0.6607, 0.589], ["Ga", 0.3333, 0.1648, 0.5884], ["Ga", 0.497, 0.4942, 0.5862], ["Ga", 0.6723, 0.8354, 0.5895], ["Ga", 0.5027, 0.9977, 0.5916], ["Ga", 0.6655, 0.3367, 0.5865], ["Ga", 0.8335, 0.6692, 0.5893], ["Ga", 0.839, 0.1687, 0.5897], ["N", 0.1681, 0.6663, 0.5764], ["N", 0.3342, 0.9956, 0.5772], ["N", 0.1703, 0.1668, 0.5732], ["N", 0.3342, 0.4979, 0.5733], ["N", 0.5014, 0.8304, 0.577], ["N", 0.4976, 0.3309, 0.573], ["N", 0.6654, 0.6636, 0.5761], ["N", 0.8334, 0.0027, 0.5743], ["N", 0.6691, 0.1671, 0.577], ["N", 0.8346, 0.5046, 0.5751], ["N", 0.0001, 0.8335, 0.5756], ["N", 0.0004, 0.3398, 0.5753], ["Ga", 0.1665, 0.6665, 0.5352], ["Ga", 0.3334, 0.9987, 0.5354], ["Ga", 0.1678, 0.1663, 0.5332], ["Ga", 0.3339, 0.5005, 0.5331], ["Ga", 0.5003, 0.8331, 0.5352], ["Ga", 0.4992, 0.3327, 0.5332], ["Ga", 0.6672, 0.6666, 0.5344], ["Ga", 0.8332, 0.0007, 0.534], ["Ga", 0.6669, 0.1659, 0.5351], ["Ga", 0.8342, 0.5013, 0.5343], ["Ga", 0.0005, 0.8332, 0.5345], ["Ga", 0.9989, 0.3347, 0.5342], ["N", 0.0, 0.5, 0.5208], ["N", 0.1667, 0.8333, 0.5208], ["N", 0.0, 0.0, 0.5208], ["N", 0.1667, 0.3333, 0.5208], ["N", 0.3333, 0.6667, 0.5208], ["N", 0.3333, 0.1667, 0.5208], ["N", 0.5, 0.5, 0.5208], ["N", 0.6667, 0.8333, 0.5208], ["N", 0.5, 0.0, 0.5208], ["N", 0.6667, 0.3333, 0.5208], ["N", 0.8333, 0.6667, 0.5208], ["N", 0.8333, 0.1667, 0.5208], ["Ga", 0.0, 0.5, 0.4797], ["Ga", 0.1667, 0.8333, 0.4797], ["Ga", 0.0, 0.0, 0.4797], ["Ga", 0.1667, 0.3333, 0.4797], ["Ga", 0.3333, 0.6667, 0.4797], ["Ga", 0.3333, 0.1667, 0.4797], ["Ga", 0.5, 0.5, 0.4797], ["Ga", 0.6667, 0.8333, 0.4797], ["Ga", 0.5, 0.0, 0.4797], ["Ga", 0.6667, 0.3333, 0.4797], ["Ga", 0.8333, 0.6667, 0.4797], ["Ga", 0.8333, 0.1667, 0.4797], ["N", 0.1667, 0.6667, 0.4663], ["N", 0.3333, 1.0, 0.4663], ["N", 0.1667, 0.1667, 0.4663], ["N", 0.3333, 0.5, 0.4663], ["N", 0.5, 0.8333, 0.4663], ["N", 0.5, 0.3333, 0.4663], ["N", 0.6667, 0.6667, 0.4663], ["N", 0.8333, 1.0, 0.4663], ["N", 0.6667, 0.1667, 0.4663], ["N", 0.8333, 0.5, 0.4663], ["N", 0.0, 0.8333, 0.4663], ["N", 1.0, 0.3333, 0.4663], ["Ga", 0.1667, 0.6667, 0.4252], ["Ga", 0.3333, 1.0, 0.4252], ["Ga", 0.1667, 0.1667, 0.4252], ["Ga", 0.3333, 0.5, 0.4252], ["Ga", 0.5, 0.8333, 0.4252], ["Ga", 0.5, 0.3333, 0.4252], ["Ga", 0.6667, 0.6667, 0.4252], ["Ga", 0.8333, 1.0, 0.4252], ["Ga", 0.6667, 0.1667, 0.4252], ["Ga", 0.8333, 0.5, 0.4252], ["Ga", 0.0, 0.8333, 0.4252], ["Ga", 1.0, 0.3333, 0.4252], ["N", 0.0, 0.5, 0.4118], ["N", 0.1667, 0.8333, 0.4118], ["N", 0.0, 0.0, 0.4118], ["N", 0.1667, 0.3333, 0.4118], ["N", 0.3333, 0.6667, 0.4118], ["N", 0.3333, 0.1667, 0.4118], ["N", 0.5, 0.5, 0.4118], ["N", 0.6667, 0.8333, 0.4118], ["N", 0.5, 0.0, 0.4118], ["N", 0.6667, 0.3333, 0.4118], ["N", 0.8333, 0.6667, 0.4118], ["N", 0.8333, 0.1667, 0.4118], ["Ga", 0.0, 0.5, 0.3707], ["Ga", 0.1667, 0.8333, 0.3707], ["Ga", 0.0, 0.0, 0.3707], ["Ga", 0.1667, 0.3333, 0.3707], ["Ga", 0.3333, 0.6667, 0.3707], ["Ga", 0.3333, 0.1667, 0.3707], ["Ga", 0.5, 0.5, 0.3707], ["Ga", 0.6667, 0.8333, 0.3707], ["Ga", 0.5, 0.0, 0.3707], ["Ga", 0.6667, 0.3333, 0.3707], ["Ga", 0.8333, 0.6667, 0.3707], ["Ga", 0.8333, 0.1667, 0.3707], ["N", 0.1667, 0.6667, 0.3573], ["N", 0.3333, 1.0, 0.3573], ["N", 0.1667, 0.1667, 0.3573], ["N", 0.3333, 0.5, 0.3573], ["N", 0.5, 0.8333, 0.3573], ["N", 0.5, 0.3333, 0.3573], ["N", 0.6667, 0.6667, 0.3573], ["N", 0.8333, 1.0, 0.3573], ["N", 0.6667, 0.1667, 0.3573], ["N", 0.8333, 0.5, 0.3573], ["N", 0.0, 0.8333, 0.3573], ["N", 1.0, 0.3333, 0.3573], ["H", 0.3333, 1.0, 0.3359], ["H", 0.1667, 0.1667, 0.3359], ["H", 0.3333, 0.5, 0.3359], ["H", 0.5, 0.8333, 0.3359], ["H", 0.6667, 0.6667, 0.3359], ["H", 0.6667, 0.1667, 0.3359], ["H", 0.8333, 0.5, 0.3359], ["H", 0.0, 0.8333, 0.3359], ["H", 1.0, 0.3333, 0.3359], ["Ga", 0.0002, 0.5065, 0.9981], ["Ga", 0.1685, 0.8348, 0.0002], ["Ga", 0.0027, 0.0006, 0.0051], ["Ga", 0.1698, 0.3347, 0.9921], ["Ga", 0.3308, 0.6669, 0.0002], ["Ga", 0.3442, 0.1686, 0.9968], ["Ga", 0.4843, 0.4916, 0.0012], ["Ga", 0.659, 0.8234, 0.0017], ["Ga", 0.5074, 0.0001, 0.0006], ["Ga", 0.6689, 0.3371, 0.0], ["Ga", 0.8298, 0.6643, 0.0003], ["Ga", 0.8351, 0.1712, 0.0038], ["N", 0.1663, 0.6687, 0.0139], ["N", 0.3381, 0.0008, 0.0125], ["N", 0.1723, 0.1696, 0.01], ["N", 0.3222, 0.4983, 0.0142], ["N", 0.4977, 0.831, 0.0149], ["N", 0.5001, 0.3333, 0.0138], ["N", 0.66, 0.6577, 0.0134], ["N", 0.8324, 0.9995, 0.0124], ["N", 0.6696, 0.1701, 0.0144], ["N", 0.8336, 0.5007, 0.0141], ["N", 0.9996, 0.8344, 0.0146], ["N", 0.0037, 0.3379, 0.0112], ["Ga", 0.1668, 0.6666, 0.0541], ["Ga", 0.3339, 0.0003, 0.0536], ["Ga", 0.1706, 0.1706, 0.0532], ["Ga", 0.3311, 0.5, 0.0542], ["Ga", 0.4981, 0.8324, 0.0549], ["Ga", 0.5003, 0.3333, 0.0542], ["Ga", 0.6655, 0.6641, 0.0544], ["Ga", 0.8322, 0.9995, 0.0552], ["Ga", 0.6661, 0.1675, 0.055], ["Ga", 0.8337, 0.4997, 0.0542], ["Ga", 0.0002, 0.832, 0.0552], ["Ga", 0.0033, 0.3367, 0.0532], ["N", 0.0, 0.5, 0.0679], ["N", 0.1667, 0.8333, 0.0679], ["N", 0.0, 0.0, 0.0679], ["N", 0.1667, 0.3333, 0.0679], ["N", 0.3333, 0.6667, 0.0679], ["N", 0.3333, 0.1667, 0.0679], ["N", 0.5, 0.5, 0.0679], ["N", 0.6667, 0.8333, 0.0679], ["N", 0.5, 0.0, 0.0679], ["N", 0.6667, 0.3333, 0.0679], ["N", 0.8333, 0.6667, 0.0679], ["N", 0.8333, 0.1667, 0.0679], ["Ga", 0.0, 0.5, 0.109], ["Ga", 0.1667, 0.8333, 0.109], ["Ga", 0.0, 0.0, 0.109], ["Ga", 0.1667, 0.3333, 0.109], ["Ga", 0.3333, 0.6667, 0.109], ["Ga", 0.3333, 0.1667, 0.109], ["Ga", 0.5, 0.5, 0.109], ["Ga", 0.6667, 0.8333, 0.109], ["Ga", 0.5, 0.0, 0.109], ["Ga", 0.6667, 0.3333, 0.109], ["Ga", 0.8333, 0.6667, 0.109], ["Ga", 0.8333, 0.1667, 0.109], ["N", 0.1667, 0.6667, 0.1224], ["N", 0.3333, 1.0, 0.1224], ["N", 0.1667, 0.1667, 0.1224], ["N", 0.3333, 0.5, 0.1224], ["N", 0.5, 0.8333, 0.1224], ["N", 0.5, 0.3333, 0.1224], ["N", 0.6667, 0.6667, 0.1224], ["N", 0.8333, 1.0, 0.1224], ["N", 0.6667, 0.1667, 0.1224], ["N", 0.8333, 0.5, 0.1224], ["N", 0.0, 0.8333, 0.1224], ["N", 1.0, 0.3333, 0.1224], ["Ga", 0.1667, 0.6667, 0.1635], ["Ga", 0.3333, 1.0, 0.1635], ["Ga", 0.1667, 0.1667, 0.1635], ["Ga", 0.3333, 0.5, 0.1635], ["Ga", 0.5, 0.8333, 0.1635], ["Ga", 0.5, 0.3333, 0.1635], ["Ga", 0.6667, 0.6667, 0.1635], ["Ga", 0.8333, 1.0, 0.1635], ["Ga", 0.6667, 0.1667, 0.1635], ["Ga", 0.8333, 0.5, 0.1635], ["Ga", 0.0, 0.8333, 0.1635], ["Ga", 1.0, 0.3333, 0.1635], ["N", 0.0, 0.5, 0.1769], ["N", 0.1667, 0.8333, 0.1769], ["N", 0.0, 0.0, 0.1769], ["N", 0.1667, 0.3333, 0.1769], ["N", 0.3333, 0.6667, 0.1769], ["N", 0.3333, 0.1667, 0.1769], ["N", 0.5, 0.5, 0.1769], ["N", 0.6667, 0.8333, 0.1769], ["N", 0.5, 0.0, 0.1769], ["N", 0.6667, 0.3333, 0.1769], ["N", 0.8333, 0.6667, 0.1769], ["N", 0.8333, 0.1667, 0.1769], ["Ga", 0.0, 0.5, 0.218], ["Ga", 0.1667, 0.8333, 0.218], ["Ga", 0.0, 0.0, 0.218], ["Ga", 0.1667, 0.3333, 0.218], ["Ga", 0.3333, 0.6667, 0.218], ["Ga", 0.3333, 0.1667, 0.218], ["Ga", 0.5, 0.5, 0.218], ["Ga", 0.6667, 0.8333, 0.218], ["Ga", 0.5, 0.0, 0.218], ["Ga", 0.6667, 0.3333, 0.218], ["Ga", 0.8333, 0.6667, 0.218], ["Ga", 0.8333, 0.1667, 0.218], ["N", 0.1667, 0.6667, 0.2314], ["N", 0.3333, 1.0, 0.2314], ["N", 0.1667, 0.1667, 0.2314], ["N", 0.3333, 0.5, 0.2314], ["N", 0.5, 0.8333, 0.2314], ["N", 0.5, 0.3333, 0.2314], ["N", 0.6667, 0.6667, 0.2314], ["N", 0.8333, 1.0, 0.2314], ["N", 0.6667, 0.1667, 0.2314], ["N", 0.8333, 0.5, 0.2314], ["N", 0.0, 0.8333, 0.2314], ["N", 1.0, 0.3333, 0.2314], ["H", 0.3333, 1.0, 0.2528], ["H", 0.1667, 0.1667, 0.2528], ["H", 0.3333, 0.5, 0.2528], ["H", 0.5, 0.8333, 0.2528], ["H", 0.6667, 0.6667, 0.2528], ["H", 0.6667, 0.1667, 0.2528], ["H", 0.8333, 0.5, 0.2528], ["H", 0.0, 0.8333, 0.2528], ["H", 1.0, 0.3333, 0.2528], ["O", 0.0729, 0.6558, 0.7909], ["O", 0.4482, 0.9937, 0.6815], ["Si", 0.9055, 0.5697, 0.8627], ["O", 0.6147, 0.0368, 0.7242], ["O", 0.4878, 0.341, 0.8086], ["Sr", 0.5738, 0.244, 0.8674], ["Si", 0.2257, 0.6629, 0.73], ["O", 0.9995, 0.7074, 0.9177], ["O", 0.3004, 0.8906, 0.7833], ["O", 0.2022, 0.5364, 0.7098], ["Si", 0.0955, 0.2775, 0.9236], ["O", 0.8951, 0.9046, 0.6712], ["O", 0.9913, 0.1394, 0.9057], ["O", 0.0467, 0.5675, 0.8713], ["Si", 0.0245, 0.1759, 0.6377], ["Sr", 0.3286, 0.9469, 0.921], ["Si", 0.8499, 0.99, 0.9065], ["Si", 0.447, 0.9677, 0.716], ["O", 0.0924, 0.4039, 0.9068], ["O", 0.4517, 0.4511, 0.6267], ["O", 0.8948, 0.1966, 0.6274], ["O", 0.4291, 0.5697, 0.9224], ["O", 0.89, 0.7351, 0.7912], ["O", 0.531, 0.1732, 0.9154], ["O", 0.4633, 0.5927, 0.707], ["O", 0.1696, 0.3244, 0.6245], ["Si", 0.7216, 0.0045, 0.7069], ["O", 0.1016, 0.0234, 0.7092], ["Sr", 0.6697, 0.6129, 0.892], ["O", 0.3203, 0.6001, 0.6255], ["O", 0.8051, 0.4798, 0.7754], ["O", 0.6646, 0.6141, 0.8204], ["Sr", 0.7644, 0.3009, 0.6625], ["O", 0.273, 0.3477, 0.7241], ["Si", 0.2432, 0.7302, 0.7895], ["O", 0.0489, 0.1755, 0.6706], ["O", 0.9297, 0.729, 0.8683], ["O", 0.6984, 0.0411, 0.6738], ["O", 0.8594, 0.7029, 0.6312], ["O", 0.5708, 0.3473, 0.7432], ["O", 0.2933, 0.4329, 0.6705], ["Si", 0.9933, 0.674, 0.643], ["O", 0.8804, 0.5398, 0.8291], ["Sr", 0.3693, 0.4147, 0.7716], ["Si", 0.6205, 0.9156, 0.9472], ["Si", 0.535, 0.2624, 0.9416], ["O", 0.6676, 0.8398, 0.7094], ["O", 0.733, 0.9322, 0.8824], ["O", 0.371, 0.4119, 0.9688], ["O", 0.7008, 0.828, 0.7863], ["Si", 0.3731, 0.6328, 0.8386], ["O", 0.2522, 0.2984, 0.9201], ["O", 0.7719, 0.4641, 0.8799], ["Sr", 0.5101, 0.1409, 0.7793], ["Si", 0.7062, 0.4922, 0.7504], ["O", 0.6507, 0.594, 0.7645], ["O", 0.973, 0.6689, 0.6764], ["O", 0.8165, 0.5857, 0.7249], ["Si", 0.9392, 0.5786, 0.7068], ["O", 0.892, 0.8676, 0.9084], ["O", 0.2639, 0.5415, 0.8634], ["O", 0.0275, 0.0475, 0.6233], ["O", 0.7386, 0.9752, 0.8311], ["Si", 0.5171, 0.468, 0.829], ["Sr", 0.1194, 0.9086, 0.7546], ["Si", 0.9122, 0.5982, 0.7975], ["Si", 0.3124, 0.4636, 0.6382], ["O", 0.7744, 0.009, 0.9342], ["O", 0.3638, 0.8005, 0.7188], ["O", 0.6679, 0.3293, 0.9624], ["O", 0.3768, 0.038, 0.7332], ["O", 0.4962, 0.7854, 0.667], ["O", 0.0846, 0.6755, 0.7257], ["O", 0.2542, 0.6691, 0.9089], ["Si", 0.0726, 0.1829, 0.7839], ["O", 0.7286, 0.8452, 0.6255], ["O", 0.6639, 0.0551, 0.7845], ["O", 0.1748, 0.1302, 0.7742], ["O", 0.39, 0.1624, 0.9599], ["O", 0.5266, 0.401, 0.9286], ["O", 0.3658, 0.1861, 0.6259], ["Si", 0.5685, 0.7199, 0.6879], ["O", 0.3063, 0.6955, 0.817], ["O", 0.6279, 0.7944, 0.9647], ["O", 0.2594, 0.6445, 0.7622], ["O", 0.1442, 0.8279, 0.9622], ["Si", 0.3006, 0.4705, 0.704], ["O", 0.6453, 0.3673, 0.6233], ["Si", 0.6282, 0.928, 0.8568], ["O", 0.5331, 0.9923, 0.6292], ["Si", 0.4969, 0.3249, 0.6388], ["O", 0.1318, 0.7995, 0.629], ["O", 0.8863, 0.0754, 0.7123], ["O", 0.9998, 0.5488, 0.9613], ["Si", 0.3723, 0.6768, 0.9304], ["O", 0.9154, 0.0687, 0.7893], ["Si", 0.1587, 0.5408, 0.8869], ["Si", 0.7894, 0.7891, 0.6495], ["O", 0.1326, 0.341, 0.7879], ["O", 0.5138, 0.7568, 0.8535], ["O", 0.5587, 0.0202, 0.862], ["Si", 0.0093, 0.8281, 0.8958], ["O", 0.5154, 0.4387, 0.8616], ["O", 0.4059, 0.5254, 0.8212], ["O", 0.5732, 0.009, 0.965], ["O", 0.5281, 0.3256, 0.6707], ["Si", 0.5364, 0.9465, 0.6609], ["Si", 0.9982, 0.6876, 0.9511], ["Si", 0.9885, 0.0398, 0.6924], ["O", 0.0701, 0.274, 0.9576], ["Si", 0.3915, 0.4163, 0.935], ["O", 0.1614, 0.9521, 0.8924], ["Si", 0.725, 0.699, 0.7913], ["Si", 0.7466, 0.9878, 0.7972], ["O", 0.6585, 0.6734, 0.6679], ["Sr", 0.362, 0.2091, 0.7068], ["O", 0.8614, 0.6899, 0.9632], ["O", 0.9617, 0.5257, 0.6287], ["O", 0.3195, 0.6615, 0.962], ["O", 0.499, 0.835, 0.9235], ["O", 0.8984, 0.4252, 0.699]]}, "definitions": "The barrier for holes is the channel's valence edge less the insulator's, and that for electrons is the insulator's conduction edge less the channel's. By our own rule, the glass's valence edge passes over one filled level for every 20 anions, which in oxides usually puts it 0.2 to 0.7 eV under the highest, and with nitrogen can put it further. Its conduction edge passes over up to as many empty levels that are spread over fewer than ten atoms.", "run_times": ["r²SCAN and HSE06 on the channel's crystal (4 atoms): 11 s on 16 vCPUs (Intel Xeon).", "melt, quench and vibrations of the glass with PET-MAD, 6 runs (112 atoms): 2,653 to 2,902 s each on 4 vCPUs (AMD EPYC).", "r²SCAN relaxation of the glass in the DFT code, 6 runs (112 atoms): 242 to 534 s each on 16 vCPUs (AMD EPYC, Intel Xeon).", "levels of the glass in the DFT code, once with HSE06 and twice with dielectric-dependent PBE0, 6 runs (112 atoms): 227 to 497 s each on 16 vCPUs (AMD EPYC, Intel Xeon).", "melt and quench of the insulator on the channel with PET-MAD, 10 runs (289 atoms): 871 to 1,677 s each on 16 vCPUs (AMD EPYC, Intel Xeon).", "r²SCAN relaxation of the stack in the DFT code, 10 runs (379 atoms): 331 to 816 s each on 16 vCPUs (AMD EPYC, Intel Xeon)."]}